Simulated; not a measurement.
{"formula": "BaCo2(PO4)2", "space_group": "R-3", "property": "band gap", "method": {"name": "HSE06, without phonons or spin–orbit coupling", "program": "dft", "known_error": "In our tests on 44 magnetic insulators of 3d metals, HSE06 missed the measured gap, mostly an edge of absorption, by 0.7 eV on average, and was usually too wide."}, "notes": ["The least direct gap is taken within one spin.", "HSE06's band edges were sought on its k-mesh, at points where the ground state's bands lie at or near their edges, and where its own levels pointed to a narrower gap. So a place that symmetry doesn't fix is usually taken from those bands, and is only rough.", "Excitations within a partly filled d shell can absorb light far below this gap.", "Coordinates of k are in the reciprocal axes of the conventional cell.", "The remaining notes are on the crystal's structure and ground state.", "r²SCAN+U can choose the wrong magnetic order, or give one to a crystal that really has none."], "caution": "Some of these results are doubtful; see the notes after them.", "values": {"band_gap_eV": 3.95, "gap_type": "indirect", "valence_top_at": "near k = (0.33, 0.33, 0)", "conduction_bottom_at": "Γ", "least_direct_gap_eV": 4.29, "least_direct_gap_at": "near k = (0.29, 0.29, 0)", "sizes_of_the_largest_moments_within_atomic_spheres_μB": {"Co": 2.64}}, "structure": {"cell": {"a": 4.86, "c": 23.267}, "sites": [["Ba", "3a", 0, 0, 0], ["Co", "6c", 0, 0, 0.1703], ["P", "6c", 0, 0, 0.4256], ["O", "6c", 0, 0, 0.3605], ["O", "18f", 0.0116, 0.309, 0.5526]], "relaxed_in": "r²SCAN+U (U = 2.3 eV on Co)", "starting_structure": "a calculated one from the Materials Project"}, "ground_state": {"method": "r²SCAN+U", "program": "dft", "energy_above_hull_meV_per_atom": 0, "band_gap_eV": 2.86, "magnetic_order": "ferromagnetic", "kind_of_order_is_decided_in_this_method": false}, "notes_on_the_results": {"notes": ["Those differ slightly, which adds to the error of any difference between the runs, and can by itself fail a check.", "Both edges belong to the minority spin.", "HSE06's state is the lower of two that were found with the d or f orbitals filled differently, by 129 meV per atom.", "The remaining notes are on the crystal's structure and ground state.", "The crystal's relaxation began in space group P-1 with 13 atoms in the primitive cell, and ended within 0.03 Å of the higher symmetry of space group R-3.", "The magnetic order is undecided, since the lowest states are too close to rank with confidence."]}, "run_times": {"this_property": ["HSE06 single point with band energies (13 atoms, 49 k-points, bands at 4 k-points, spin-polarised): 2.6 min on 16 vCPUs (AMD EPYC).", "PBEsol+U single point (13 atoms, 25 k-points, spin-polarised): 7 s on 4 vCPUs (AMD EPYC).", "PBEsol+U search for the lowest filling of the orbitals (13 atoms, 25 k-points, spin-polarised, light settings): 2.0 min on 4 vCPUs (AMD EPYC).", "PBEsol+U single point, 3 runs (13 atoms, 25 k-points, spin-polarised): 8 to 28 s each on 4 vCPUs (AMD EPYC), summing to 56 s.", "HSE06 single point with band energies (13 atoms, 49 k-points, bands at 4 k-points, spin-polarised): 34 s on 16 vCPUs (AMD EPYC).", "Together these used 63 vCPU-minutes."]}}